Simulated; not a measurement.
{"formula": "CaCu2O3", "space_group": "Cmmm", "property": "orbital make-up of the electronic states", "method": {"name": "r²SCAN+U (U = 3 eV on Cu), with Löwdin's projections of the states", "program": "our DFT code", "known_error": "In our tests on eleven compounds of Cr to Ni, VASP's U, which acts on other orbitals than our DFT code's, gave the d states 1 to 9 points more of the valence edge, in one made the lowest empty state another band's, and moved the d states' centre up by up to 0.4 eV and the anion's p down by up to 0.6 in the five where those were compared, while another choice of orbitals often changes a share by 10 to 60% of itself."}, "notes": ["Our DFT code projects the states on free atoms' orbitals, made orthogonal by Löwdin's method, and our own script averages over energy, so counts and shares are approximate.", "A shell's centre is the mean energy of the middle 80% of its filled states, over all its element's atoms, and its marks are the means around their 10% and 90% points. Its count includes its share of the bonds, so a formally empty shell has one too.", "What a shell has below the lowest energy that is counted, as in the 2s bands of N, O and F, is left out, so its count can be short.", "Energies are from the valence-band top, and states are counted down to −12 eV. A shell may have gaps between its marks, so its centre is a mean and needn't be a level. Weight in a distant band can pull a mark far out, and the centre too.", "The U lowers the filled states of the shell that it acts on and raises the empty ones, so these figures depend on its size.", "The shares of the highest filled and the lowest empty state are means over any states that are degenerate with them. Those within 0.3 eV can differ, since a flatter band nearby can outweigh that state.", "The rest of the states lies in shells that aren't named, such as most elements' outer s, or in no orbital, as between the atoms. Most metals' empty p shells aren't projected on, so their neighbours' counts and shares take in part of that weight.", "The empty d shell of Ca is projected on for the shares, and not for the counts.", "The d shell of Ca is wide enough to take in part of the neighbours' states, so its weight in the filled states can be too high.", "The remaining notes are on the crystal's structure and ground state.", "In our tests on ten oxides and oxychlorides of divalent Cu, the gap in r²SCAN with a U missed measured ones by 0.4 eV on average, and was from 1.0 too narrow to 0.4 too wide.", "r²SCAN+U can choose the wrong magnetic order, or give one to a crystal that really has none."], "caution": "The crystal's structure or ground state is in some doubt; see the notes after the results.", "structure": {"cell": {"a": 3.879, "b": 11.436, "c": 3.215}, "sites": [["Ca", "2a", 0, 0, 0], ["Cu", "4j", 0, 0.3336, 0.5], ["O", "2c", 0.5, 0, 0.5], ["O", "4j", 0, 0.1656, 0.5]], "relaxed_in": "r²SCAN+U (U = 3 eV on Cu)", "starting_structure": "a calculated one from the Open Quantum Materials Database"}, "values": {"filled_shells": {"Cu 3d": {"electrons_per_atom": 9.2, "centre_eV": -3.82, "lower_mark_eV": -5.8, "upper_mark_eV": -1.6}, "O 2p": {"electrons_per_atom": 5.2, "centre_eV": -2.85, "lower_mark_eV": -5.8, "upper_mark_eV": -0.8}}, "shares_within_0.3_eV_of_the_valence_band_top_percent": {"O 2p": 71, "Cu 3d": 24, "Ca 3d": 1, "the rest": 4}, "shares_within_0.3_eV_of_the_conduction_band_bottom_percent": {"Cu 3d": 61, "O 2p": 28, "Ca 3d": 1, "the rest": 10}, "shares_of_the_highest_filled_state_percent": {"O 2p": 74, "Cu 3d": 22, "Ca 3d": 1, "the rest": 3}, "shares_of_the_lowest_empty_state_percent": {"Cu 3d": 59, "O 2p": 25, "Ca 3d": 2, "the rest": 13}}, "ground_state": {"method": "r²SCAN+U", "program": "our DFT code", "energy_above_hull_meV_per_atom": 39, "magnetic_order": "antiferromagnetic"}, "notes_on_the_results": {"notes": ["The remaining notes are on the crystal's structure and ground state.", "Another structure of this formula, one from the Materials Project in space group Pmmn, lies 9 meV per atom below the crystal.", "The electrons with a U may settle in several states, and this is the lowest that a search found in this cell."]}, "run_times": {"this_property": ["Our DFT code, r²SCAN+U single point with density of states, 2 runs (12 atoms, 5×5×5 k-mesh, 1,440-point k-mesh for the density of states, spin-polarised): 18 to 26 s each on 16 vCPUs (AMD EPYC).", "Of these, the runs added for the analysis of the shells (methods run: r²SCAN+U) used 4.8 vCPU-minutes.", "Of these, the runs added for the analysis of the band edges (methods run: r²SCAN+U) used 6.9 vCPU-minutes.", "A calculation may also rest on runs that weren't added for it."]}}